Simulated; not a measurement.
{"formula": "Cu6CrO8", "space_group": "Pm-3", "property": "altermagnetism and spin splitting", "method": {"name": "r²SCAN+U (U = 3 eV on Cu and 1 eV on Cr)", "program": "dft", "known_error": "Its classing of a given order agreed with a second analysis for all 137 antiferromagnets in our tests, so it is as sure as the calculated order and structure."}, "notes": ["These values belong to the calculated collinear order, which may well not be the real one, and another order would have others.", "In the calculated order, spins are opposed in all of the Cu–Cu pairs at 2.68 Å and in none at 2.72 Å. The real crystal's pattern can be another.", "The remaining notes are on the crystal's structure and ground state.", "In our tests on ten oxides and oxychlorides of divalent Cu, the gap in r²SCAN with a U missed measured ones by 0.4 eV on average, and was from 1.0 too narrow to 0.4 too wide.", "r²SCAN+U can choose the wrong magnetic order, or give one to a crystal that really has none."], "caution": "The crystal's structure or ground state is in some doubt; see the notes after the results.", "structure": {"cell": {"a": 5.404}, "sites": [["Cu", "6f", 0.2519, 0, 0.5], ["Cr", "1a", 0, 0, 0], ["O", "8i", 0.2263, 0.2263, 0.2263]], "relaxed_in": "r²SCAN+U (U = 3 eV on Cu and 1 eV on Cr)", "starting_structure": "a calculated one from the Alexandria database"}, "values": {"is_altermagnet": false, "largest_spin_moment_within_a_sphere_μB": 2.07}, "ground_state": {"method": "r²SCAN+U", "program": "dft", "energy_above_hull_meV_per_atom": 156, "magnetic_order": "antiferromagnetic"}, "notes_on_the_results": {"notes": ["It isn't an altermagnet, since a translation takes one spin's atoms to the other's, which makes the two spins' bands the same at every k-point. None of the orders that were searched is one.", "The remaining notes are on the crystal's structure and ground state.", "In its magnetic order, a distortion strains the crystal by up to 3.0% and shifts atoms by up to 0.09 Å, which is averaged out in the structure that is given."]}}